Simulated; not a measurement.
{"formula": "FePd3", "space_group": "P6_3/mmc", "property": "magnetocrystalline anisotropy and orbital moments", "method": {"name": "r²SCAN with spin–orbit coupling, in the projected form, by second variation, summed by tetrahedra", "program": "dft", "known_error": "On 20 ferromagnetic metals in our tests, given their measured structures and orders, it had the measured easy direction for 16 and the anisotropy constant within a factor of two for 10, but another order can reverse its sign. r²SCAN has no unique form for spins that can tilt. On 60 random magnets with small cells, in the DFT code but with smearing, older PAW data and coarser k-meshes, the spin–orbit part in its multicollinear form, which we trust less, differed from the projected form's by a median of 21%, and had the other sign for 6. In the projected form, second variation came within 10% of self-consistent runs for 56 of the 58 of those that had both."}, "notes": ["The anisotropy field is 2K/M, the magnetic hardness is √(K/μ₀M²), and the bound on the energy product is for a coercivity as large as that field.", "The anisotropy is for 0 K, and includes the dipolar energy. We haven't tested the orbital moments against measurements.", "The remaining notes are on the crystal's structure and ground state.", "r²SCAN puts the magnetic metals Cr, Fe and Co too low in energy beside many of their compounds, so one that has been made can seem unstable, most of all where that element is among its competing phases.", "r²SCAN can give a metal moments that are too large, or that the real one lacks, and can choose the wrong order."], "caution": "Some of these results are doubtful; see the notes after them.", "values": {"anisotropy_constant_MJ_per_m3": 0.15, "anisotropy_energy_meV_per_magnetic_atom": 0.055, "easy_axis": "c", "direction_is_clear_of_the_k_point_error": true, "anisotropy_field_T": 0.44, "magnetic_hardness_parameter": 0.5, "bound_on_the_energy_product_kJ_per_m3": 150, "spin_magnetisation_T": 0.87, "orbital_moments_μB": {"spins along c": {"Fe": 0.061, "Pd": 0.033}, "spins along a": {"Fe": 0.069, "Pd": 0.031}}}, "measured": ["Measured on FePd3 (Cu3Au type, Pm-3m): saturation moment per atom 1 μB (approximate value).", "Measured on FePd3 (Pm-3m): saturation moment per atom 1.09 μB (experimental moment per formula unit)."], "structure": {"cell": {"a": 5.496, "c": 4.402}, "sites": [["Fe", "2c", "1/3", "2/3", 0.25], ["Pd", "6h", 0.831, 0.662, 0.25]], "relaxed_in": "r²SCAN", "starting_structure": "a calculated one from the Alexandria database"}, "ground_state": {"method": "r²SCAN", "program": "dft", "energy_above_hull_meV_per_atom": 10, "magnetic_order": "ferromagnetic"}, "notes_on_the_results": {"notes": ["Spin–orbit coupling is added to the collinear state by second variation. In r²SCAN the spin moments within atomic spheres are Fe 3.56, Pd 0.30 μB. The magnetic atoms are taken to be those of Fe.", "The easy axis is c. Spins at right angles to it, along a, cost 0.055 meV per magnetic atom more, so K = 0.152 MJ/m³, to within about 0.041 from the k-points and how they are summed.", "In meV per magnetic atom, the energy along a less that along c is made of +0.0370 from spin–orbit coupling in second variation with smearing, +0.0113 from removing the smearing and +0.0062 from the dipolar fields between the atoms (without a sample's shape). Half the change in each element's spin–orbit energy is Fe −0.1849, Pd +0.2393. That splits what two elements cause together equally between them, and would add up to the first part if second order were exact.", "Orbital moments are means over a site's atoms, projected on orthogonalised (Löwdin) atomic orbitals, in second variation, and positive where parallel to the atom's spin.", "The elements' parts nearly cancel, so second variation may be far off a self-consistent result.", "The dipolar part is summed over the spin density of the run without spin–orbit coupling. It leaves out each atom's field on itself, taking an atom to be all the points that lie nearest to it.", "In its projected form, r²SCAN sees the spin density only along the direction that is being tested, so a tilt of the spins away from that direction has no exchange field.", "The finest k-mesh has 11,907 points. The directions' energies are summed on it by tetrahedra, which have no smearing but converge more slowly with the k-mesh. The density, the spin and orbital moments and the elements' shares have a Gaussian smearing of 0.1 eV. The PAW data and the cutoff, of 561 eV, are the defaults of the DFT code.", "The remaining notes are on the crystal's structure and ground state.", "Another structure of this formula, one from the Materials Project in space group Pm-3m, lies 8 meV per atom below the crystal."]}, "run_times": {"this_property": ["r²SCAN single point (8 atoms, 441 k-points, spin-polarised): 20 s on 4 vCPUs (Intel Xeon).", "NumPy and SciPy, dipolar sum over the spin density: 5 s on 4 vCPUs (Intel Xeon).", "r²SCAN single point with force-theorem magnetic anisotropy, continued from the converged state, 2 runs (8 atoms, 441 k-points, spin-polarised): 2.5 min (3,528-point k-mesh for the non-self-consistent bands) and 5.0 min (11,907-point k-mesh for the non-self-consistent bands) on 4 vCPUs (Intel Xeon).", "Together these used 32 vCPU-minutes."]}}